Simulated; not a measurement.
{"formula": "HfZrNbPd", "space_group": "P4mm", "property": "Bader charges", "method": {"name": "r²SCAN, with Bader's analysis of the density", "program": "our DFT code", "known_error": "In our tests on over 100 crystals, our DFT code's and VASP's mean charges of an element differed by 0.01 e in the median, and by about 0.3 e at most, in perchlorates, where our DFT code's match a calculation with all the electrons."}, "notes": ["A Bader charge is not an oxidation state: in a salt it's usually smaller, and in an alloy it also counts how the atoms share the space.", "Our own script averages the atoms' charges, and gives any maximum of the density on a bond between two like atoms of a non-metal or metalloid to those atoms.", "Electrons between the atoms, as in an electride, count as an atom's unless the density has a maximum there.", "The values leave out spin–orbit coupling."], "values": {"mean_charges_e": {"Hf": 1.01, "Zr": 1.05, "Nb": -0.6, "Pd": -1.46}, "mean_basin_volumes_Å3": {"Hf": 16.2, "Zr": 16.0, "Nb": 21.4, "Pd": 22.8}}, "structure": {"cell": {"a": 3.352, "c": 6.794}, "sites": [["Hf", "1a", 0, 0, 0], ["Zr", "1a", 0, 0, 0.4958], ["Nb", "1b", 0.5, 0.5, 0.7492], ["Pd", "1b", 0.5, 0.5, 0.2431]], "relaxed_in": "r²SCAN", "starting_structure": "a calculated one from the Alexandria database"}, "ground_state": {"method": "r²SCAN", "program": "our DFT code", "energy_above_hull_meV_per_atom": 44, "magnetic_order": "none"}, "run_times": {"this_property": ["Our DFT code, r²SCAN single point with Bader charges (4 atoms, 2,744 k-points): 61 s on 4 vCPUs (Intel Xeon)."]}}